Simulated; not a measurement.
{"formula": "MgCl2·H2O", "space_group": "Pnma", "property": "refractive index and optical absorption", "method": {"name": "r²SCAN+rVV10 by independent particles, moved to HSE06's gap, without excitons, local fields, phonons or spin–orbit coupling", "program": "dft", "known_error": "In our tests on 54 crystals with direct gaps over 1.2 eV, it missed the refractive index measured below the gap by 3% on average, while Abbe numbers were about a quarter too high, and absorption near the edge was often only half the measured."}, "notes": ["Local fields would lower the index and the absorption most for light polarised perpendicular to its chains.", "The onsets share the error of HSE06's gap. In our tests on 19 crystals other than halides to which it gave over 6 eV, HSE06 missed the measured gap, mostly an edge of absorption, by 0.65 eV on average, and was usually too narrow.", "The remaining notes are on the crystal's structure and ground state.", "The gap in r²SCAN+rVV10 is typically 20 to 30% too narrow, by our tests."], "values": {"refractive_index_at_long_wavelengths": 1.63, "electronic_permittivity": 2.67, "refractive_index_at_589_nm": 1.65, "refractive_index_at_589_nm_by_polarisation": {"along a": 1.66, "along b": 1.64, "along c": 1.65}, "birefringence_at_long_wavelengths": 0.026, "birefringence_at_589_nm": 0.026, "abbe_number": 56, "onset_of_direct_absorption_at_1_per_μm_eV": 7.13, "onset_above_band_gap_eV": 0.06, "onset_of_direct_absorption_at_10_per_μm_eV": 7.8, "direct_absorption_at_589_nm_per_μm": 0, "efficiency_of_an_ideal_solar_cell_0.5_μm_thick_by_direct_absorption_percent": 0.0}, "structure": {"cell": {"a": 8.827, "b": 3.61, "c": 11.238}, "sites": [["Mg", "4c", 0.1839, 0.25, 0.0216], ["O", "4c", 0.3357, 0.25, 0.1531], ["H", "4c", 0.3106, 0.25, 0.2373], ["H", "4c", 0.4452, 0.25, 0.1447], ["Cl", "4c", 0.1873, 0.25, 0.4098], ["Cl", "4c", 0.4672, 0.25, 0.627]], "relaxed_in": "r²SCAN+rVV10", "starting_structure": "a measured one from the Crystallography Open Database"}, "ground_state": {"method": "r²SCAN+rVV10", "program": "dft", "energy_above_hull_meV_per_atom": 0, "magnetic_order": "none"}, "notes_on_the_results": {"notes": ["Every transition is moved up by 0.76 eV, which makes the least direct gap 7.07 eV, as in HSE06. That is also its band gap.", "The transition across r²SCAN+rVV10's least direct gap, at Γ, is allowed: its Kane energy 2|p|²/m is 3.17 eV, as a mean over polarisations (0.00 along a, 9.5 along b and 0.00 along c). Another strong transition lies only 0.10 eV higher, and isn't counted.", "Some polarisation reaches 1 per μm at 7.08 eV, and at 7.21 eV all of them do, a spread of 0.12 eV. By axis, it is first reached at 7.21 eV along a, 7.08 eV along b and 7.15 eV along c.", "Up to 14 eV, the mean ε₂, smoothed, has peaks of 5.3 at 10.1 eV and 5.1 at 11.5 eV."]}, "run_times": {"this_property": ["HSE06 single point with band energies (24 atoms, 20 k-points, bands at 7 k-points): 31 s on 16 vCPUs (AMD EPYC).", "r²SCAN+rVV10 single point with independent-particle optics, 2 runs (24 atoms, 60 k-points): 19 s (1 k-point for the optics, 52 empty bands) and 4.6 min (81 empty bands) on 4 vCPUs (AMD EPYC).", "Together these used 28 vCPU-minutes."]}}